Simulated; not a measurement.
{"formula": "Cs2TlInCl4", "space_group": "P2/m", "property": "band gap", "method": {"name": "HSE06, without phonons or spin–orbit coupling, but for the values that name the coupling", "program": "dft", "known_error": "In our tests on 150 semiconductors to which it gave 1 to 4 eV, HSE06 missed the measured gap by 0.3 eV on average, and was up to about 1 eV too narrow in ionic ones."}, "notes": ["The change that spin–orbit coupling makes to the gap is from HSE06 made self-consistent with it.", "In our tests on five halides of Tl or Pb, HSE06's gap with the coupling was 0.4 to 1.0 eV narrower than the measured one.", "Coordinates of k are in the reciprocal axes of the conventional cell."], "structure": {"cell": {"a": 8.021, "b": 4.721, "c": 8.172, "beta": 109.88}, "sites": [["Cs", "1a", 0, 0, 0], ["Cs", "1f", 0, 0.5, 0.5], ["Tl", "1e", 0.5, 0.5, 0], ["In", "1g", 0.5, 0, 0.5], ["Cl", "2m", 0.2735, 0, 0.7573], ["Cl", "2n", 0.2742, 0.5, 0.2586]], "relaxed_in": "r²SCAN+rVV10", "starting_structure": "a calculated one from the Alexandria database"}, "values": {"band_gap_eV": 3.58, "gap_type": "indirect", "valence_top_at": "zone-boundary point k = (0.5, 0.5, 0)", "conduction_bottom_at": "zone-boundary point k = (0.5, 0, 0)", "least_direct_gap_eV": 3.76, "least_direct_gap_at": "zone-boundary point k = (0.5, 0, 0)", "band_gap_with_spin_orbit_eV": 3.48, "least_direct_gap_with_spin_orbit_eV": 3.66}, "ground_state": {"method": "r²SCAN+rVV10", "program": "dft", "energy_above_hull_meV_per_atom": 91, "band_gap_eV": 2.96, "band_gap_with_spin_orbit_eV": 2.86, "magnetic_order": "none"}, "run_times": {"this_property": ["HSE06 single point with band energies, 2 runs (8 atoms): 15 s (12 k-points, bands at 1 k-point) and 26 s (45 k-points, bands at 9 k-points) on 16 vCPUs (Intel Xeon).", "HSE06+SOC single point with band energies (8 atoms, 12 k-points, bands at 1 k-point): 42 s on 16 vCPUs (Intel Xeon).", "Together these used 22 vCPU-minutes."]}}